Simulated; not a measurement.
{"formula": "Cd2Sn2AsP3", "space_group": "C2", "property": "point defect", "of": {"defect": "As vacancy"}, "method": {"name": "HSE06 supercell at one k-point, with the atoms held where r²SCAN+rVV10 left them after a search in PBEsol, and corrected for its size", "program": "VASP 6.6.1, with our DFT code for the band gap and the permittivities, and pydefect 0.10.1 for the correction", "known_error": "Seven anion vacancies' levels were 0.5 eV from measured ones on average."}, "notes": ["Charges from +3 to −1 were calculated, in a supercell of 48 atoms whose images lie 11.1 Å apart. There, at one mean-value k-point, away from Γ, VASP relaxed twelve defect structures with PBEsol, and then, with r²SCAN+rVV10, the best at each charge that the defect held. A relaxation stops, often at its first step in the second functional, once it is predicted to gain under 4 meV more in the first or 8 meV in the second, and that gain is counted. One that runs out of steps may have up to 50 meV left. The size correction (after Kumagai and Oba) uses a static permittivity of 13.9 to 14.3 by axis."], "caution": "The crystal's structure or ground state is in some doubt; see the notes after the results.", "values": {"host_band_gap_eV": 0.97, "stable_charges": [1, 0, -1], "transition_levels": [{"charges": "+1/0", "above_valence_band_eV": 0.36, "below_conduction_band_eV": 0.61}, {"charges": "0/-1", "above_valence_band_eV": 0.63, "below_conduction_band_eV": 0.34}]}, "structure": {"cell": {"a": 13.079, "b": 5.939, "c": 5.977, "beta": 116.97}, "sites": [["Cd", "4c", 0.1297, 0, 0.8697], ["Sn", "4c", 0.1256, 0.511, 0.3785], ["As", "2a", 0, 0.2561, 0], ["P", "2b", 0, 0.751, 0.5], ["P", "4c", 0.2505, 0.2596, 0.7409]], "relaxed_in": "r²SCAN+rVV10", "starting_structure": "a calculated one from the Open Quantum Materials Database"}, "ground_state": {"method": "r²SCAN+rVV10", "program": "our DFT code", "energy_above_hull_meV_per_atom": 2, "magnetic_order": "none"}, "notes_on_the_results": {"notes": ["VASP then ran HSE06 on three of the defect's structures and on the perfect cell, with the atoms held. Those are the states that were stable in r²SCAN or might become so, and the hybrid hasn't tested any other charge. The valence-band top is the perfect cell's highest level, moved by r²SCAN's step from its k-point to the true top, and the gap of 1.0 eV is HSE06's by our DFT code. These values leave out spin–orbit coupling, which narrows the ground state's gap by 0.02 eV.", "As the Fermi level rises through the gap, the defect's charge goes from +1 to 0, then −1. (+1/0) lies 0.36 eV above the valence-band top and 0.61 eV below the conduction-band bottom. (0/−1) lies 0.63 eV above the valence-band top and 0.34 eV below the conduction-band bottom.", "Counting from the valence-band top, the study from r²SCAN+rVV10's energies, in the same gap, has (0/−1) at 0.60 eV.", "At a charge of +1, its 2 nearest Sn (at first 2.60 Å away) move about 0.35 Å inwards, and its 2 nearest Cd (at first 2.64 Å away) move about 0.3 Å outwards. At a charge of 0, with one unpaired electron and 46% of the atoms' spin on two Sn, its 2 nearest Sn (at first 2.60 Å away) move about 0.45 Å inwards, and its 2 nearest Cd (at first 2.64 Å away) move about 0.2 Å outwards. At a charge of −1, its 2 nearest Sn (at first 2.60 Å away) move about 0.45 Å inwards, and its 2 nearest Cd (at first 2.64 Å away) move about 0.05 Å outwards.", "The remaining notes are on the crystal's structure and ground state.", "At its size, the gap in r²SCAN+rVV10 is typically 20 to 40% too narrow, by our tests, and can be under half the real one."]}, "run_times": {"this_property": ["Our DFT code, r²SCAN single point, 2 runs (8 atoms): 12 s (48 k-points) and 27 s (200 k-points) on 4 vCPUs.", "Our DFT code, r²SCAN single point with band energies, 2 runs (8 atoms, 128 k-points): 17 s (bands at 5 k-points) and 34 s (bands at 194 k-points) on 4 vCPUs (Intel Xeon 6975P-C).", "Our DFT code, HSE06 single point (8 atoms, 75 k-points): 68 s on 16 vCPUs (AMD EPYC).", "Our DFT code, r²SCAN single point with band energies (8 atoms, 5×5×5 k-mesh, bands at 4 k-points): 10 s on 4 vCPUs (Intel Xeon 6975P-C).", "Our DFT code, r²SCAN DFPT Γ-point phonons, permittivity and Born charges with their ground state (8 atoms, 200 k-points, further k-points of its own for the field's response): 20 min on 4 vCPUs (Intel Xeon Platinum 8259CL).", "pydefect, finite-size charge corrections, 13 runs: 2 to 4 s each on 4 vCPUs (AMD EPYC), summing to 47 s.", "Its runs, timed or not, include those on the perfect crystal, and the semilocal search for the defect's structures."]}}